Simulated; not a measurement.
{"material": "amorphous SiO₂/largely crystalline HfO₂ with an oxide layer of 75% Ga and 25% Tl", "family": "dipole layers between amorphous silica and largely crystalline hafnia", "design": {"dopant": "Tl", "codopant": "Ga", "share": 75}, "added_cations_1e14_per_cm2": {"Ga": 5.44, "Tl": 1.81}, "method": "Learned potentials made this structure. NEP89 quenched the two films, and PET-MAD relaxed them, and then, with every mass set to 25 u, melted the middle of the stack at 5000 K, held it at 3200 K for 4.5 ps, cooled it to 1400 K in 9 ps and then to 100 K, and relaxed it. r²SCAN at 500 eV (PAW, Γ point, dipole correction) then relaxed it for up to 12 steps, towards 0.12 eV/Å. Atoms tagged 0 stayed where the potentials put them, and those tagged 2 moved as one body. The undoped stacks' and crystalline oxides' values were calculated beforehand in the DFT code, with the same PAW files. A threshold shift is the vacuum step of a blank, which is the same stack with a layer of HfO₂, less this stack's.", "check_against_measurements": "This method missed its check: for six elements, differences between mean shifts were 0.32 V off, where 0.25 was allowed and predicting no change gives 0.44. That supports a large change's direction, and not its size. The other quantities are unchecked. No measured shift was compared for Ga. No measured shift was compared for Tl.", "limits": "There is no silicon channel, gate metal or fixed charge, and the layer was put at the interface by hand. The potentials have no explicit long-range electrostatics. PET-MAD's energies favour large dipoles more than r²SCAN's do, so it probably exaggerates differences between layers. The slab's free faces can set its gap. The melt's height is fixed by an assumed volume for each oxide, which the added thickness mostly repeats.", "note": "This is one small glass. Its step scatters from glass to glass by 0.6 to 1.2 V, depending on the layer, so only the mean of many is a prediction. A state's shares are as the DFT code divides it among the atoms, and another division would give other shares.", "zero_of_the_shifts": "The blank only adds HfO₂ to HfO₂, which should shift nothing, yet its vacuum step lies 0.26 ± 0.05 V from that of the stack with no layer, for an unknown cause. So the zero of these shifts is unsure by about that much, and those from the blank were mostly more negative than the measured ones.", "threshold_shift_of_all_cells_V": {"mean": -0.435, "standard_error": 0.077, "cells": 125, "mean_from_the_stack_with_no_layer": -0.174}, "r2SCAN": {"vacuum_step_hafnia_less_silica_eV": -0.429, "slab_gap_eV": 3.895, "highest_filled_state_shares": {"O": 0.88, "Si": 0.0, "Hf": 0.04, "Tl": 0.08, "Ga": 0.0}, "lowest_empty_state_shares": {"O": 0.42, "Si": 0.0, "Hf": 0.57, "Tl": 0.0, "Ga": 0.01}, "threshold_shift_V": -1.574, "largest_force_left_eV_per_angstrom": 0.081, "dopants": {"Ga": {"effective_coordination_number": 4.31, "oxygen_bond_angstrom": 1.883, "share_of_its_oxygens_on_Si": 0.43, "share_of_its_oxygens_on_Hf": 0.65}, "Tl": {"effective_coordination_number": 4.54, "oxygen_bond_angstrom": 2.775, "share_of_its_oxygens_on_Si": 0.75, "share_of_its_oxygens_on_Hf": 0.33}}, "Si_O_Si_bridges": 41, "oxygens_on_one_Si": 14, "O_O_bonds": 0}, "structure_from_the_learned_potentials": {"cell_angstrom": [10.5, 10.5, 30.0], "elements": "O O Si O Si Si Si O O O O Si O O O O O O O Si O Si O Si O Si Si O O Si O Si O O O O O Si O O Si O Si Si O O Si O O O O Si Si O O O Si O Si O O O O O O O O Si O Si Si O Hf O O Hf O Hf O O Hf O Hf O O O O O Hf Hf O O Hf O O O O Hf O O Hf O O O O O O O Hf Hf O O O O Hf O Hf O Hf Hf O O Hf Hf Hf O O Hf O O Hf O Hf O O O O Hf O Hf O O O O O Tl O O Ga O O O Ga O O Ga Ga Tl Ga O Ga O", "tags": "011100011011011010010101011011011011110001000101111110110001100010011101221111111222212112211211212112111122122121222221122211212222211122112121111111111111111111", "positions_angstrom": [[1.367, 3.552, 9.516], [1.086, 4.208, 12.045], [6.776, 5.014, 10.135], [6.106, 0.285, 14.419], [2.68, 0.043, 7.72], [1.785, 3.06, 8.019], [7.221, 2.867, 6.404], [5.311, 2.306, 15.816], [9.158, 10.348, 11.158], [1.906, 1.447, 7.952], [10.337, 8.304, 15.049], [8.709, 8.722, 14.982], [5.672, 4.278, 9.108], [7.984, 7.551, 14.157], [4.156, 6.283, 13.05], [3.459, 10.0, 9.066], [6.856, 3.863, 14.075], [0.466, 3.497, 7.094], [2.461, 7.602, 9.046], [3.454, 2.166, 12.82], [6.526, 1.433, 6.003], [3.707, 7.462, 14.068], [8.234, 2.994, 7.756], [7.779, 9.468, 10.945], [9.153, 5.465, 7.026], [4.256, 6.321, 11.439], [2.117, 1.101, 15.147], [6.089, 9.77, 7.237], [6.768, 9.989, 12.079], [7.319, 0.321, 13.362], [8.081, 5.749, 9.345], [0.115, 9.609, 11.339], [3.033, 2.666, 11.343], [5.876, 3.805, 6.617], [4.131, 0.687, 12.723], [7.979, 7.9, 11.057], [5.774, 6.003, 10.955], [2.185, 3.984, 10.912], [10.291, 7.312, 8.34], [7.688, 7.738, 7.815], [4.943, 3.433, 7.928], [2.217, 2.087, 13.875], [8.811, 6.591, 8.147], [9.366, 3.856, 6.874], [3.839, 0.305, 6.573], [3.863, 7.889, 11.105], [5.399, 0.698, 6.969], [3.193, 5.255, 10.78], [9.544, 5.755, 12.087], [9.336, 3.574, 13.26], [8.546, 9.049, 16.546], [10.418, 4.799, 13.019], [7.777, 3.386, 12.838], [5.242, 8.067, 9.027], [7.383, 3.99, 11.317], [2.669, 9.101, 19.285], [3.756, 8.474, 9.598], [8.5, 3.417, 5.485], [6.584, 8.789, 8.404], [8.588, 10.113, 14.086], [4.49, 3.237, 13.441], [1.533, 9.385, 7.424], [3.312, 3.668, 7.717], [7.314, 9.8, 9.453], [2.24, 1.956, 16.541], [0.505, 9.265, 9.817], [5.182, 1.82, 8.16], [4.608, 10.339, 14.025], [0.533, 5.437, 14.366], [5.386, 3.55, 14.772], [1.046, 8.33, 8.603], [1.182, 10.406, 12.225], [8.404, 9.67, 22.981], [4.906, 0.606, 24.508], [7.834, 7.089, 20.102], [3.426, 7.455, 20.162], [1.344, 10.33, 20.96], [6.775, 1.931, 20.397], [8.575, 9.434, 20.975], [10.049, 8.765, 19.147], [10.057, 0.13, 20.131], [10.152, 5.538, 22.699], [1.4, 4.419, 22.985], [3.154, 0.282, 22.696], [3.153, 5.529, 22.69], [1.349, 6.999, 20.274], [10.154, 0.287, 22.688], [7.635, 1.776, 12.745], [1.122, 5.528, 18.705], [6.654, 7.005, 24.081], [1.402, 0.604, 24.509], [8.264, 4.323, 20.966], [3.278, 0.314, 20.159], [1.4, 3.046, 24.459], [5.369, 7.017, 20.448], [0.146, 0.474, 18.146], [4.899, 3.048, 24.463], [1.422, 6.717, 15.661], [3.152, 3.004, 22.503], [1.906, 8.738, 16.59], [3.355, 3.546, 20.157], [8.401, 5.858, 24.515], [4.668, 1.811, 20.476], [6.109, 5.626, 18.123], [4.194, 7.573, 18.085], [0.217, 3.586, 18.415], [10.153, 8.261, 22.502], [6.653, 8.259, 22.498], [6.625, 5.325, 19.991], [10.154, 7.008, 24.087], [4.904, 5.856, 24.504], [4.741, 9.472, 20.891], [10.154, 3.011, 22.501], [6.808, 0.108, 19.603], [3.154, 7.003, 24.078], [3.154, 8.255, 22.494], [10.155, 1.754, 24.083], [6.655, 0.286, 22.691], [6.654, 1.752, 24.086], [4.261, 5.602, 17.298], [2.216, 1.908, 19.48], [8.405, 0.604, 24.509], [1.403, 9.669, 22.98], [3.154, 1.752, 24.087], [9.835, 7.345, 20.525], [5.022, 4.414, 20.921], [8.403, 8.3, 24.454], [6.639, 8.728, 20.387], [4.903, 8.297, 24.452], [8.406, 3.046, 24.457], [4.903, 4.415, 22.984], [6.654, 5.534, 22.693], [8.404, 4.421, 22.986], [4.034, 0.338, 18.045], [2.15, 5.302, 16.921], [0.253, 6.932, 17.358], [1.406, 8.298, 24.453], [4.905, 9.669, 22.98], [1.354, 4.163, 20.756], [10.483, 9.056, 17.199], [1.406, 5.857, 24.51], [3.971, 3.526, 18.165], [6.648, 3.007, 22.506], [9.824, 5.583, 19.594], [5.041, 4.831, 15.636], [7.942, 4.221, 16.949], [2.142, 7.894, 13.873], [6.809, 3.302, 19.1], [8.806, 7.285, 12.541], [10.343, 8.374, 12.38], [3.5, 0.177, 15.184], [4.658, 8.742, 13.868], [1.09, 2.058, 18.002], [9.097, 1.87, 20.247], [3.573, 6.885, 15.57], [0.922, 9.312, 13.772], [4.187, 1.989, 17.199], [9.444, 2.283, 10.255], [9.932, 3.645, 20.303], [3.176, 5.546, 19.328], [3.396, 9.134, 17.54], [0.822, 0.171, 15.1]]}, "structure_after_r2SCAN": {"cell_angstrom": [10.5, 10.5, 30.0], "elements": "O O Si O Si Si Si O O O O Si O O O O O O O Si O Si O Si O Si Si O O Si O Si O O O O O Si O O Si O Si Si O O Si O O O O Si Si O O O Si O Si O O O O O O O O Si O Si Si O Hf O O Hf O Hf O O Hf O Hf O O O O O Hf Hf O O Hf O O O O Hf O O Hf O O O O O O O Hf Hf O O O O Hf O Hf O Hf Hf O O Hf Hf Hf O O Hf O O Hf O Hf O O O O Hf O Hf O O O O O Tl O O Ga O O O Ga O O Ga Ga Tl Ga O Ga O", "tags": "011100011011011010010101011011011011110001000101111110110001100010011101221111111222212112211211212112111122122121222221122211212222211122112121111111111111111111", "positions_angstrom": [[1.367, 3.552, 9.516], [1.068, 4.272, 12.024], [6.759, 5.043, 10.14], [6.133, 0.358, 14.462], [2.68, 0.043, 7.72], [1.785, 3.06, 8.019], [7.221, 2.867, 6.404], [5.2, 2.469, 15.728], [9.161, 10.411, 11.116], [1.906, 1.447, 7.952], [10.344, 8.465, 15.029], [8.715, 8.849, 14.971], [5.672, 4.278, 9.108], [7.996, 7.659, 14.169], [4.14, 6.386, 13.06], [3.459, 10.0, 9.066], [6.863, 4.008, 14.083], [0.466, 3.497, 7.094], [2.461, 7.602, 9.046], [3.517, 2.326, 12.808], [6.526, 1.433, 6.003], [3.692, 7.606, 14.036], [8.234, 2.994, 7.756], [7.778, 9.53, 10.956], [9.153, 5.465, 7.026], [4.241, 6.366, 11.453], [2.126, 1.259, 15.122], [6.089, 9.77, 7.237], [6.778, 10.104, 12.075], [7.318, 0.422, 13.371], [8.081, 5.749, 9.345], [0.118, 9.676, 11.319], [3.064, 2.751, 11.318], [5.876, 3.805, 6.617], [4.222, 0.863, 12.737], [7.957, 7.964, 11.097], [5.748, 6.028, 10.947], [2.177, 4.041, 10.904], [10.291, 7.312, 8.34], [7.688, 7.738, 7.815], [4.943, 3.433, 7.928], [2.279, 2.243, 13.852], [8.811, 6.591, 8.147], [9.366, 3.856, 6.874], [3.839, 0.305, 6.573], [3.86, 7.936, 11.108], [5.399, 0.698, 6.969], [3.166, 5.328, 10.773], [9.544, 5.845, 12.068], [9.338, 3.672, 13.256], [8.532, 9.2, 16.523], [10.42, 4.896, 13.009], [7.771, 3.49, 12.863], [5.242, 8.067, 9.027], [7.374, 4.046, 11.325], [2.591, 9.354, 19.247], [3.756, 8.474, 9.598], [8.5, 3.417, 5.485], [6.584, 8.789, 8.404], [8.608, 10.221, 14.05], [4.509, 3.471, 13.369], [1.533, 9.385, 7.424], [3.312, 3.668, 7.717], [7.314, 9.8, 9.453], [2.21, 2.13, 16.506], [0.505, 9.265, 9.817], [5.182, 1.82, 8.16], [4.625, 10.471, 14.035], [0.531, 5.571, 14.336], [5.366, 3.748, 14.743], [1.046, 8.33, 8.603], [1.184, 10.512, 12.166], [8.326, 9.96, 22.934], [4.828, 0.895, 24.462], [7.774, 7.36, 20.09], [3.357, 7.712, 20.135], [1.262, 10.614, 20.906], [6.693, 2.208, 20.354], [8.493, 9.722, 20.929], [10.0, 9.005, 19.127], [9.974, 0.391, 20.085], [10.073, 5.827, 22.653], [1.321, 4.708, 22.938], [3.076, 0.572, 22.65], [3.074, 5.819, 22.644], [1.289, 7.242, 20.243], [10.076, 0.577, 22.642], [7.615, 1.884, 12.773], [1.07, 5.749, 18.688], [6.575, 7.295, 24.035], [1.323, 0.894, 24.463], [8.193, 4.596, 20.914], [3.202, 0.567, 20.114], [1.321, 3.336, 24.413], [5.303, 7.276, 20.422], [0.087, 0.707, 18.096], [4.82, 3.337, 24.416], [1.393, 6.896, 15.642], [3.073, 3.293, 22.456], [1.874, 8.941, 16.551], [3.304, 3.795, 20.12], [8.322, 6.147, 24.469], [4.59, 2.075, 20.443], [6.069, 5.9, 18.099], [4.133, 7.809, 18.061], [0.152, 3.822, 18.362], [10.074, 8.55, 22.456], [6.574, 8.548, 22.452], [6.56, 5.608, 19.967], [10.075, 7.297, 24.041], [4.825, 6.146, 24.458], [4.669, 9.739, 20.845], [10.076, 3.301, 22.455], [6.735, 0.392, 19.566], [3.075, 7.292, 24.031], [3.075, 8.545, 22.448], [10.076, 2.044, 24.036], [6.576, 0.576, 22.645], [6.576, 2.042, 24.04], [4.232, 5.83, 17.272], [2.165, 2.167, 19.408], [8.326, 0.894, 24.462], [1.324, 9.959, 22.934], [3.075, 2.042, 24.041], [9.777, 7.587, 20.501], [4.961, 4.676, 20.879], [8.324, 8.589, 24.408], [6.569, 9.003, 20.338], [4.824, 8.587, 24.406], [8.327, 3.336, 24.41], [4.824, 4.704, 22.938], [6.576, 5.823, 22.646], [8.325, 4.711, 22.94], [3.991, 0.572, 18.018], [2.117, 5.509, 16.907], [0.23, 7.149, 17.332], [1.327, 8.587, 24.407], [4.826, 9.958, 22.934], [1.283, 4.421, 20.697], [10.459, 9.26, 17.195], [1.327, 6.146, 24.464], [3.952, 3.767, 18.124], [6.57, 3.297, 22.459], [9.757, 5.839, 19.546], [5.053, 5.025, 15.624], [7.884, 4.5, 16.946], [2.132, 8.04, 13.829], [6.746, 3.552, 19.038], [8.826, 7.373, 12.565], [10.347, 8.47, 12.38], [3.486, 0.295, 15.165], [4.649, 8.879, 13.814], [1.025, 2.294, 17.946], [9.036, 2.14, 20.202], [3.554, 7.067, 15.548], [0.927, 9.472, 13.75], [4.142, 2.222, 17.181], [9.442, 2.378, 10.328], [9.856, 3.902, 20.256], [3.127, 5.787, 19.297], [3.344, 9.372, 17.512], [0.815, 0.36, 15.026]]}, "run_times": ["melt and quench of 2 cells with the learned potential PET-MAD, 64 runs (162 atoms): 3,101 to 7,456 s each on 4 vCPUs (AMD EPYC, Intel Xeon).", "r²SCAN relaxation, 126 runs (162 atoms): 112 to 1,014 s each on 16 vCPUs (AMD EPYC, Intel Xeon).", "HSE06 single point, 4 runs (162 atoms): 435 to 557 s each on 16 vCPUs (AMD EPYC)."]}